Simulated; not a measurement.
{"formula": "YTaIr2Sb2", "space_group": "Pmn2_1", "property": "band gap", "method": {"name": "HSE06, without phonons or spin–orbit coupling, but for the values that name the coupling", "program": "dft", "known_error": "In our tests on nine compounds of Pd, Pt or Ir without moments, none an oxide, fluoride or chloride, HSE06 missed the measured gap by 0.3 eV on average, either way."}, "notes": ["In our tests on eight semiconductors of Ru or Ir, HSE06's gaps were 0.3 eV wider than measured on average, and r²SCAN's were the nearer in six.", "HSE06's band edges were sought on its k-mesh, at points where the ground state's bands lie at or near their edges, and where its own levels pointed to a narrower gap. So a place that symmetry doesn't fix is usually taken from those bands, and is only rough.", "The change that spin–orbit coupling makes to the gap is from HSE06 made self-consistent with it.", "Coordinates of k are in the reciprocal axes of the conventional cell."], "structure": {"cell": {"a": 4.49, "b": 9.041, "c": 6.354}, "sites": [["Y", "2a", 0, 0.1239, 0], ["Ta", "2a", 0, 0.6187, 0.0126], ["Ir", "2a", 0, 0.3914, 0.2748], ["Ir", "2a", 0, 0.8486, 0.2312], ["Sb", "2a", 0, 0.1287, 0.4956], ["Sb", "2a", 0, 0.627, 0.5206]], "relaxed_in": "r²SCAN", "starting_structure": "a calculated one from the Open Quantum Materials Database"}, "values": {"band_gap_eV": 1.45, "gap_type": "indirect", "valence_top_at": "Γ", "conduction_bottom_at": "near k = (0.43, 0, 0)", "least_direct_gap_eV": 1.74, "least_direct_gap_at": "near k = (0, 0.06, 0)", "band_gap_with_spin_orbit_eV": 1.25, "least_direct_gap_with_spin_orbit_eV": 1.58}, "ground_state": {"method": "r²SCAN", "program": "dft", "energy_above_hull_meV_per_atom": 16, "band_gap_eV": 1.04, "band_gap_with_spin_orbit_eV": 0.87, "magnetic_order": "none"}, "run_times": {"this_property": ["HSE06 single point with band energies, 2 runs (12 atoms): 19 s (18 k-points, bands at 3 k-points) and 37 s (72 k-points, bands at 8 k-points) on 16 vCPUs (AMD EPYC).", "HSE06+SOC single point with band energies (12 atoms, 18 k-points, bands at 3 k-points): 68 s on 32 vCPUs (AMD EPYC).", "Together these used 51 vCPU-minutes."]}}